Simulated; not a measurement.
{"formula": "InGa2N3", "space_group": "Cmc2_1", "property": "dielectric response", "method": {"name": "r²SCAN perturbation theory, at 0 K", "program": "dft", "known_error": "In our tests against measurements, in r²SCAN, electronic permittivities of main-group and closed-shell compounds were typically 4% too high (65 crystals), and static ones under 20 were 4% off (85, mostly measured at room temperature)."}, "notes": ["In our tests on crystals that have gaps under 1.5 eV and no Pb or Bi, the electronic permittivity was up to 40% off.", "The indices and the reflectance, at normal incidence, hold well below the gap and above the vibrations, and the polarisability is by Clausius and Mossotti's relation. A single permittivity is a mean over directions, and the single index and the reflectance follow from the mean electronic permittivity. The principal indices are listed lowest first, and the birefringence is their spread.", "Tensors have x along a and y in the plane of a and b, and a Born tensor is that of the atom at its site's listed position, with a row for each direction of the field. An element's sites are numbered in the structure's order.", "The listed frequencies are harmonic, at Γ and transverse, with each degenerate set given once. Stability away from Γ wasn't calculated.", "The static permittivity is for a cell that keeps its shape, so it leaves out any part from a piezoelectric strain.", "The remaining notes are on the crystal's structure and ground state.", "The gap in r²SCAN is typically 20 to 30% too narrow, by our tests."], "caution": "Some of these results are doubtful; see the notes after them.", "values": {"static_permittivity": 11.1, "electronic_permittivity": 6.14, "ionic_permittivity": 4.97, "refractive_index": 2.48, "principal_refractive_indices": [2.467, 2.468, 2.497], "birefringence": 0.03, "reflectance_below_the_gap": 0.18, "electronic_polarisability_Å3_per_formula_unit": 11.4, "static_permittivity_tensor": [[10.6, 0, 0], [0, 10.6, 0], [0, 0, 12.0]], "electronic_permittivity_tensor": [[6.08, 0, 0], [0, 6.09, 0], [0, 0, 6.23]], "born_charges_e": [{"site": "In", "mean": 2.93, "tensor": [[2.86, 0, 0], [0, 2.84, 0.07], [0, -0.1, 3.1]]}, {"site": "Ga", "mean": 2.7, "tensor": [[2.68, -0.13, 0.09], [0.15, 2.66, 0.05], [-0.11, -0.06, 2.75]]}, {"site": "N1", "mean": -2.78, "tensor": [[-2.92, 0, 0], [0, -2.63, 0.07], [0, 0.05, -2.8]]}, {"site": "N2", "mean": -2.77, "tensor": [[-2.65, 0.14, 0.08], [0.09, -2.76, 0.05], [0.07, 0.04, -2.9]]}], "infrared_active_frequencies_cm-1": [118, 155, 162, 179, 201, 215, 219, 252, 263, 272, 307, 478, 513, 517, 520, 533, 557, 569, 582, 598, 611, 651, 658, 659, 669], "permittivity_that_each_adds": [0.0, 0.0, 0.11, 0.05, 0.02, 0.0, 0.01, 0.0, 0.0, 0.0, 0.0, 1.43, 0.94, 1.39, 0.21, 0.44, 0.01, 0.0, 0.16, 0.06, 0.08, 0.0, 0.03, 0.0, 0.0], "other_optical_frequencies_cm-1": [114, 191, 208, 268, 521, 609, 618, 660], "highest_polar_longitudinal_frequency_cm-1": 704}, "measured": ["Measured on InGa2N3 (alloy, P63mc): electronic permittivity 5.48 (film, NIR-UV spectroscopic ellipsometry)."], "structure": {"cell": {"a": 9.919, "b": 5.72, "c": 5.335}, "sites": [["In", "4a", 0, 0.1751, 0], ["Ga", "8b", 0.1705, 0.3366, 0.4968], ["N", "4a", 0, 0.1926, 0.5935], ["N", "8b", 0.1804, 0.3467, 0.1304]], "relaxed_in": "r²SCAN", "starting_structure": "a calculated one from the Materials Project"}, "ground_state": {"method": "r²SCAN", "program": "dft", "energy_above_hull_meV_per_atom": 12, "magnetic_order": "none"}, "notes_on_the_results": {"notes": ["The k-mesh may be coarse for the vibrations. It wasn't refined further, since a small error in their forces would change the static permittivity by under 4%.", "The least direct gap is only 1.39 eV in r²SCAN, whose gaps are usually too narrow, so the electronic permittivity and the figures that follow from it may be too large. In our tests r²SCAN's ε∞ was 7% above measurement in GaAs, but 29% in Cu₂O, whose band edge has d states.", "Of the 4.97 that the ions add to the mean permittivity, 1.43 comes from the vibration at 478 cm⁻¹ (kinetic energy 89% N), 1.39 from that at 517 cm⁻¹ (86% N and 11% Ga) and 0.94 from that at 513 cm⁻¹ (90% N). The lowest vibration that adds 0.1 or more is at 162 cm⁻¹ (55% In and 40% Ga), and adds 0.11. The polar vibrations' mean frequency, weighted by what each adds and taken over inverse squares, is 445 cm⁻¹.", "The lowest optical vibration's kinetic energy is 65% In and 26% Ga, and the highest one's 99% N."]}, "run_times": {"this_property": ["r²SCAN DFPT Γ-point phonons, permittivity and Born charges with their ground state (12 atoms, 144 k-points, 576-point k-mesh for the density and further k-points of its own for the field's response): 6.2 min on 4 vCPUs (AMD EPYC)."]}}